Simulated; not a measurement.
{"formula": "CuSc5Se8", "space_group": "F-43m", "property": "Bader charges", "method": {"name": "r²SCAN, with Bader's analysis of the density", "program": "our DFT code", "known_error": "In our tests on over 100 crystals, our DFT code's and VASP's mean charges of an element differed by 0.01 e in the median, and by about 0.3 e at most, in perchlorates, where our DFT code's match a calculation with all the electrons."}, "notes": ["Sites are numbered by element in the order of the structure's list, and are given only where an element's atoms differ by 0.05 e or more.", "A Bader charge is not an oxidation state: in a salt it's usually smaller, and in an alloy it also counts how the atoms share the space.", "Our own script averages the atoms' charges, and gives any maximum of the density on a bond between two like atoms of a non-metal or metalloid to those atoms.", "The remaining notes are on the crystal's structure and ground state.", "r²SCAN puts Cu's and Ag's filled d levels too high, so such a compound's gap is typically 0.6 to 1.1 eV too narrow, and can close."], "values": {"mean_charges_e": {"Cu": 0.5, "Sc": 1.81, "Se": -1.19}, "charges_of_unlike_sites_e": {"Se1": -1.24, "Se2": -1.15}, "mean_basin_volumes_Å3": {"Cu": 16.3, "Sc": 11.2, "Se": 33.6}}, "structure": {"cell": {"a": 11.087}, "sites": [["Cu", "4a", 0, 0, 0], ["Sc", "4c", 0.25, 0.25, 0.25], ["Sc", "16e", 0.6307, 0.6307, 0.6307], ["Se", "16e", 0.3832, 0.3832, 0.3832], ["Se", "16e", 0.8719, 0.8719, 0.8719]], "relaxed_in": "r²SCAN", "starting_structure": "a calculated one from the Alexandria database"}, "ground_state": {"method": "r²SCAN", "program": "our DFT code", "energy_above_hull_meV_per_atom": 49, "magnetic_order": "none"}, "run_times": {"this_property": ["Our DFT code, r²SCAN single point with Bader charges (14 atoms, 5×5×5 k-mesh): 24 s on 4 vCPUs (AMD EPYC)."]}}